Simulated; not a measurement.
{"property": "capture of carriers at a defect's level", "host": "wurtzite GaN", "formula": "GaN", "space_group": "P6_3mc", "defect": "Ge on a site of N", "symbol": "Ge_N", "level": "(+5/+4)", "method": "Every value is calculated by DFT, and not measured, in our plane-wave PAW DFT code. Each is under its method's name: the screened hybrid HSE06; DD-r²SCAN, which is r²SCAN with a share of 1/ε∞ = 0.184 of unscreened exact exchange; the middle-range hybrid HISS; or plain r²SCAN, whose gap is too narrow. The cell has 156 sites, on r²SCAN's lattice, with one mean-value k-point and smooth cutoffs centred on 480 eV (HSE06 and HISS) and 510 eV (DD-r²SCAN and r²SCAN). Each charge's start came from a search of many sites, shapes and spins in r²SCAN and HSE06. HSE06 relaxed those starts. To find two states that a downhill path joins, one charge's structure is then given the other charge and relaxed. Each method relaxed both states at those spins, and followed each along the line through the minima, with closed shells kept unpolarised. Lower electronic states were searched for at both minima's structures, and not at the other points. The points take a looser SCF tolerance than the default, which moved a test's energy by under 0.2 meV. Where the carrier leaves its orbital on the defect, the difference of the two curves is extended as a straight line. Levels have Kumagai and Oba's correction (Phys. Rev. B 89, 195205), and count from that method's own band edges. The ions beyond the cell are added, as a second vibration that a point charge displaces, to the relaxation energies, Huang–Rhys factors, light, barriers and cross-sections. Cross-sections follow Alkauskas, Yan and Van de Walle (Phys. Rev. B 90, 075202), on each method's anharmonic curves. All take HSE06's electron–phonon coupling with the bands within 26 meV of the edge, uncorrected for the cell's charge, and a point charge's Sommerfeld factor at HSE06's harmonic mean mass. That analysis is by our own code. There is no spin–orbit coupling, dispersion term, vibrational entropy or narrowing of the gap by vibrations.", "lab_check": {"result": "This kind missed most of the marks that were set before it was compared with measurements. Only its levels passed. The figures are HSE06's, mostly for Si, Ge and GaN, and no gate oxide or silicon nitride was checked.", "levels": "Passed in HSE06 and DD-r²SCAN, and missed in the other two. 55 of 57 were found, and missed by 0.13 eV on average (10% of the gap), and by up to 0.67. DD-r²SCAN's missed by 0.13, HISS's by 0.18 and r²SCAN's by 0.28. Differences within a host missed by 0.14 eV, which is 90% of their mean size, though those over 0.2 eV had the right sign in 93% of pairs. The only three in oxides (Ga₂O₃ and ZnO) were all about 0.4 eV too shallow (34 to 71% of their depth). HSE06's gaps of GaN and AlN are 8% too narrow, and the other hybrids' 5 to 16% too wide. Oxides' gaps may be further off.", "relaxation_energies": "Missed. 20 were too large by 0.17 eV on average (53% of the measured mean), as an offset and not a factor, and the other hybrids' were larger still. In GaN about 0.07 eV of that comes from how the measured ones are defined. Changes within a host were good to 28%, and those over 0.1 eV had the right sign in 96% of pairs. Ten phonon energies were 37% too low, largely as they leave out the ions beyond the cell.", "light": "Missed. All 16 energies were too low, by 0.45 eV on average (17%; DD-r²SCAN's missed by 12% and HISS's by 11%) and by up to 1.3 in ZnO, though changes over 0.2 eV within a host all had the right sign. Ten widths in GaN were within 11% on average, but their order was unreliable.", "cross_sections": "Missed badly. 30 of 44 got a value. The 16 that release under three times their relaxation energy were off by a median factor of 10, and by up to 10⁵. The other 14 were off by a median factor of about 6,000, and by up to 10¹⁰ or more, nearly all too low, as were all 7 at attractive centres.", "barriers": "Missed. The cross-sections' own had a value for only 11, which missed by 0.02 eV on average, or as much as their size. Of the 16 classical barriers on the curves, 8 were under 0.1 eV, and the rest were 0.12 to 2.3 eV. So a high barrier or a small cross-section here doesn't show that the real capture is slow."}, "known_error": "A random sample, of 69 levels of 25 defects, was repeated in HSE06 in a cell about twice as large, at one k-point. In gaps over 2 eV the levels moved by 0.3% of the gap on average, the relaxation energies by 1.5% of their mean and the barriers by 5% of theirs. In narrower gaps those were 1.3%, 7% and 27%, the last mostly in a few cases. Cross-sections typically moved under twofold, but at worst by over 10⁵ (in Ge). By the later, fuller set of those repeats, about one in nine distances between the minima, and one in seven Huang–Rhys factors, moved by 10% or more. Searching 26 crossings in all coordinates changed their barriers by about 20% of their mean, and lowered 5 by over 0.1 eV. In a small cell, VASP's HSE06 repeated 172 sums of the two relaxation energies to 0.3% of their mean in the wider gaps, and to 0.5% in the narrower. In one more it ended in another electronic state, and was 55% higher. A barrier that rests on an extended curve is rough. Searching 47 defects again, with three times the random moves, found a state that was over 0.1 eV lower at 5 of their 154 stable charges (3%), all in oxides.", "definitions": "Q is the mass-weighted distance along the straight line from the higher charge's minimum (x = 0) to the lower's (x = 1). A charge's relaxation energy is its energy at the other's structure above its own minimum. Its phonon energy is from the cell's curvature along Q about that minimum, and its Huang–Rhys factor counts the phonons in its relaxation. A barrier on the curves is the least classical energy at which the two states meet, with the carrier at its band's edge. Tunnelling or a crossing off the line can make a real activation energy far lower, and a repulsive centre's field adds to it. Marcus's is (released − λ)²/4λ, for the mean relaxation energy λ, where the two are within twofold. A capture is inverted if it releases more than the final charge's relaxation energy. Light's energies are vertical ones, between the level and that band's edge. They're given where they lie in the gap and both charges keep the carrier on the defect, and don't show that it glows. A width is at half height, for a Gaussian. It takes one vibration along the line for all those in the cell, and so is narrower than they would give wherever soft and stiff ones both take part. A cross-section is for direct capture by many phonons alone, into one final structure, and is the coefficient over √(3kT/m), with the density-of-states mass. It leaves out capture through excited or hydrogen-like states, other vibrations, Auger capture and light, so a real one can be far larger. The carrier is taken to be in its band, though many oxides trap holes by themselves. A host's atom between the sites, with an empty site beside it, has sometimes just swung aside by about 1 Å, with its bonds whole. A small v is a vacancy.", "notes_with_values_in_HSE06_unless_they_name_another_method": ["Some of these results are doubtful; see the notes after them."], "band_gap_eV": {"HSE06": 3.21, "DD-r²SCAN": 3.69, "HISS": 4.06, "r²SCAN": 2.36}, "level_above_valence_band_eV": {"HSE06": -0.02, "DD-r²SCAN": 0.11, "HISS": 0.29, "r²SCAN": -0.61}, "distance_between_the_minima_u½Å": {"HSE06": 2.54, "DD-r²SCAN": 2.43, "HISS": 2.43, "r²SCAN": 2.33}, "longest_move_of_an_atom_Å": {"HSE06": 0.19, "DD-r²SCAN": 0.17, "HISS": 0.17, "r²SCAN": 0.16}, "part_of_each_relaxation_energy_from_ions_beyond_the_cell_eV": 0.14, "states": [{"charge": 5, "net_spin_μB": 0, "structure_in_HSE06": "One Ge lies between the sites, with 2 N at 1.94 Å and 3 Ga at 2.53 to 2.62 Å. A 4-fold site of N is empty, 1.41 Å from the Ge.", "relaxation_energy_eV": {"HSE06": 0.63, "DD-r²SCAN": 0.64, "HISS": 0.7, "r²SCAN": 0.53}, "phonon_energy_meV": {"HSE06": 25, "DD-r²SCAN": 27, "HISS": 28, "r²SCAN": 25}, "Huang_Rhys_factor": {"HSE06": 21.0, "DD-r²SCAN": 20.0, "HISS": 22.0, "r²SCAN": 17.0}}, {"charge": 4, "net_spin_μB": 1, "structure_in_HSE06": "One Ge lies between the sites, with 2 N at 1.99 Å and 4 Ga at 2.45 to 2.72 Å. A 4-fold site of N is empty, 1.35 Å from the Ge.", "relaxation_energy_eV": {"HSE06": 0.68, "DD-r²SCAN": 0.7, "HISS": 0.74, "r²SCAN": 0.61}, "phonon_energy_meV": {"HSE06": 28, "DD-r²SCAN": 29, "HISS": 30, "r²SCAN": 28}, "Huang_Rhys_factor": {"HSE06": 21.0, "DD-r²SCAN": 21.0, "HISS": 21.0, "r²SCAN": 18.0}}], "electron_capture": {"reaction": "Ge_N(+5) + e⁻ → Ge_N(+4)", "centre": "attractive", "energy_released_eV": {"HSE06": 3.23, "DD-r²SCAN": 3.58, "HISS": 3.77, "r²SCAN": 2.97}, "barrier_rests_on_an_extended_curve_in": "HSE06, DD-r²SCAN, HISS and r²SCAN", "barrier_on_the_curves_eV": {"HSE06": "over 2.5", "DD-r²SCAN": "over 2.5", "HISS": "over 2.5", "r²SCAN": "over 2.5"}, "Marcus's_barrier_eV": {"HSE06": "over 2.5", "DD-r²SCAN": "over 2.5", "HISS": "over 2.5", "r²SCAN": "over 2.5"}, "emitted_light_eV": {"HSE06": 2.55, "DD-r²SCAN": 2.88, "HISS": 3.03, "r²SCAN": 2.36}, "its_width_at_0_K_eV": {"HSE06": 0.39, "DD-r²SCAN": 0.4, "HISS": 0.41, "r²SCAN": 0.38}, "doubts_on_the_cross_section": "In HSE06 the capture releases over three times its relaxation energy, where one vibration gives far too little, and other routes usually take over. An attractive centre often captures much faster through its hydrogen-like states.", "direct_multiphonon_cross_section_at_300_K_cm²": {"HSE06": "under 1e-24", "DD-r²SCAN": "under 1e-24", "HISS": "under 1e-24", "r²SCAN": "under 1e-24"}, "in_HSE06": {"coupling_eV_per_u½Å": 0.038, "coupling_taken_at": "Ge_N(+4)", "Sommerfeld_factor_at_300_K": 37.0}}, "hole_capture": {"reaction": "Ge_N(+4) + h⁺ → Ge_N(+5)", "centre": "repulsive", "energy_released_eV": {"HSE06": -0.02, "DD-r²SCAN": 0.11, "HISS": 0.29, "r²SCAN": -0.61}, "barrier_on_the_curves_eV": {"HISS": 0.07}, "Marcus's_barrier_eV": {"HSE06": 0.17, "DD-r²SCAN": 0.12, "HISS": 0.07, "r²SCAN": 0.61}, "absorbed_light_that_frees_the_carrier_eV": {"HSE06": 0.66, "DD-r²SCAN": 0.81, "HISS": 1.03}, "doubts_on_the_cross_section": "A point charge overstates the repulsion of so heavy or weakly screened a carrier.", "direct_multiphonon_cross_section_at_300_K_cm²": {"HSE06": "under 1e-24", "DD-r²SCAN": "under 1e-24", "HISS": 1.7e-24}, "in_HSE06": {"coupling_eV_per_u½Å": 0.0057, "coupling_taken_at": "Ge_N(+5)", "Sommerfeld_factor_at_300_K": 4.2e-08}}, "agreement_between_methods": {"the_level_lies": {"outside the gap": "HSE06 and r²SCAN", "in the gap's lower half": "DD-r²SCAN and HISS"}, "the_lower_barrier_on_the_curves_is": {"the hole's": "HSE06, DD-r²SCAN, HISS and r²SCAN"}, "the_electron's_capture_is": {"inverted": "HSE06, DD-r²SCAN, HISS and r²SCAN"}, "the_hole's_capture_is": {"not inverted": "HSE06, DD-r²SCAN, HISS and r²SCAN"}, "range_of_λ_among_the_hybrids_as_percent_of_its_mean": 10}, "atoms_in_HSE06": {"orbital_that_takes_the_carrier": "By Löwdin's projections at x = 0.5 and one k-point, which can make like atoms differ, it has 43% on Ge1 (mostly p), 8% on N3 (mostly p) and 7% on N4 (mostly p), and 4% on the half of the atoms that is furthest from the defect.", "bonds_and_near_distances_that_change_most_Å_from_+5_to_+4": ["Ga4–Ge1 2.618 → 2.480", "N1–Ga6 2.353 → 2.244", "Ga5–N2 2.321 → 2.234", "Ga3–Ge1 2.533 → 2.452", "Ga2–Ge1 2.525 → 2.449", "Ga7–N3 2.046 → 1.972"], "columns": "atom | place at x = 0, in Å from the defect's middle | move to x = 1, in Å | moments at x = 0 and 1, in μB | Bader charges likewise", "nearest_atoms": ["Ge1 | -0.58 -0.34 -0.22 | 0.03 0.03 0.08 | 0.00 0.36 | 0.98 0.57", "N1 | -2.39 0.26 0.16 | -0.03 0.03 0.01 | 0.00 0.03 | -1.66 -1.66", "N2 | -0.98 -2.20 0.16 | 0.01 -0.03 0.01 | 0.00 0.03 | -1.66 -1.66", "Ga1 | 2.46 1.42 0.97 | -0.03 -0.02 0.00 | 0.00 0.02 | 1.60 1.59", "Ga2 | 0.73 -2.02 1.13 | 0.01 0.07 0.02 | 0.00 0.06 | 1.57 1.52", "Ga3 | -1.39 1.65 1.13 | 0.06 -0.03 0.02 | 0.00 0.06 | 1.57 1.53", "Ga4 | 0.66 0.38 -2.41 | -0.08 -0.05 0.16 | 0.00 0.06 | 1.61 1.56", "N3 | 0.57 -1.52 -2.39 | 0.03 -0.05 -0.09 | 0.00 0.08 | -1.64 -1.65", "N4 | -1.03 1.26 -2.39 | -0.03 0.05 -0.09 | 0.00 0.08 | -1.64 -1.65", "Ga5 | -1.03 -4.41 0.88 | 0.01 0.05 -0.01 | 0.00 0.00 | 1.66 1.67", "Ga6 | -4.35 1.33 0.89 | 0.06 -0.02 -0.02 | 0.00 0.00 | 1.66 1.67", "Ga7 | 0.59 -1.56 -4.44 | 0.01 0.01 -0.02 | 0.00 0.01 | 1.69 1.70"]}, "curves_in_HSE06": {"columns": "x | Q in u½Å | the cell's energy in eV above its own minimum, of Ge_N(+5) | of Ge_N(+4). Brackets mark a point that the curve leaves out, as one charge's electrons are changing their state there or before it, and a dash one that wasn't obtained.", "points": ["-2.25 | -5.72 | 2.621 | (4.814)", "-1.68 | -4.26 | 1.412 | (3.382)", "-1.11 | -2.81 | 0.604 | 2.183", "-0.54 | -1.36 | 0.140 | 1.215", "0.00 | 0.00 | 0.000 | 0.539", "0.25 | 0.63 | 0.030 | 0.310", "0.50 | 1.27 | 0.122 | 0.140", "0.75 | 1.90 | 0.274 | 0.036", "1.00 | 2.54 | 0.489 | 0.000", "1.50 | 3.80 | 1.094 | 0.150", "1.98 | 5.04 | 1.906 | 0.612", "2.47 | 6.28 | (2.851) | 1.406", "2.99 | 7.59 | – | 2.582"]}, "host_crystal": {"primitive_cell_Å": ["3.1839 0.0000 0.0000", "-1.5920 2.7574 0.0000", "0.0000 0.0000 5.1846"], "supercell_matrix": [[3, -1, 1], [-2, -3, 2], [1, -2, -2]], "nearest_image_Å": 12.6, "means_over_directions_in_r²SCAN": {"optical_permittivity": 5.43, "static_permittivity": 9.95, "mean_longitudinal_optical_phonon_meV": 91}, "masses_of_one_band_and_valley_in_HSE06": {"electron": {"density_of_states": 0.2, "harmonic_mean": 0.2}, "hole": {"density_of_states": 1.4, "harmonic_mean": 0.51}}}, "notes_on_the_results": {"notes_with_values_in_HSE06_unless_they_name_another_method": ["This Ge_N(+5) lies 0.32 eV above the lowest that was found at that charge, and so is metastable. The level between the two charges' lowest states is at 0.30 eV from the valence band's edge.", "In Ge_N(+5), Ge has left its site.", "The search for starts, in HSE06 or r²SCAN, met a state well under its own lowest Ge_N(+5), at this charge or another, in which the host had rearranged further or another defect had formed. That state wasn't taken as a start.", "In Ge_N(+4), Ge has left its site.", "Ge_N(+4) is never the lowest charge (a negative U), by at least 0.01 eV: +5 and +2 are equal at 0.29 eV from the valence band's edge.", "In HSE06, DD-r²SCAN, HISS and r²SCAN the charge correction of Ge_N(+5) is large or fits poorly, so the level is less sure.", "In HSE06 and r²SCAN the level lies outside the gap, so one of the two charges would give up its carrier to a band."]}, "run_times": ["HSE06 relaxation and search for lower electronic states in our DFT code, 4 runs (156 atoms): 20 to 43 s each on one H100.", "HSE06 in our DFT code: both charges' relaxations, the points of both curves, and the searches for lower electronic states (156 atoms): 156 s on one H100.", "HSE06 relaxation of the perfect supercell, and band edges in the primitive cell, in our DFT code (156 atoms): 19 s on one H200.", "HSE06 electron–phonon couplings with the band edges in our DFT code (156 atoms): 122 s on one H100.", "DD-r²SCAN in our DFT code: both charges' relaxations, the points of both curves, and the searches for lower electronic states (156 atoms): 259 s on one H100.", "DD-r²SCAN relaxation of the perfect supercell, and band edges in the primitive cell, in our DFT code (156 atoms): 17 s on one H200.", "HISS in our DFT code: both charges' relaxations, the points of both curves, and the searches for lower electronic states (156 atoms): 247 s on one H100.", "HISS relaxation of the perfect supercell, and band edges in the primitive cell, in our DFT code (156 atoms): 28 s on one H200.", "r²SCAN in our DFT code: both charges' relaxations, the points of both curves, and the searches for lower electronic states (156 atoms): 795 s on 32 vCPUs (Intel Xeon).", "r²SCAN relaxation of the perfect supercell, and band edges in the primitive cell, in our DFT code (156 atoms): 12 s on one H200."]}